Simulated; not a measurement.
{"formula": "Ba0.375Sr0.625Cu2O2", "space_group": "I4_1/amd", "property": "random alloy", "of": {"alloy": "Ba1-xSrxCu2O2", "x": 0.625}, "method": {"name": "r²SCAN on a special quasirandom cell of 120 atoms, at 0 K and without the entropy of mixing; the gap is HSE06's without spin–orbit coupling, self-consistent on one k-point, plus what a dense mesh adds in the end members, and with degenerate band edges averaged", "program": "The DFT code, and icet 4.0 for the arrangement", "known_error": "In our tests on 80 compounds of Cu or Ag, HSE06 missed the measured gap by 0.35 eV on average, and was usually too narrow."}, "notes": ["The gap with spin–orbit coupling is HSE06's, less the 0.04 eV that the coupling takes from the end members' gaps in r²SCAN, in proportion.", "The distances are means over each shared site's 6 nearest atoms.", "r²SCAN binds monovalent Cu in oxides too weakly against divalent Cu and the metal, by about 0.1 eV for each Cu atom in our test against measurement. So it makes Cu₂O unstable against CuO and Cu, though the real one is stable."], "caution": "Some of these results are doubtful; see the notes after them.", "values": {"band_gap_eV": 2.93, "band_gap_with_spin_orbit_eV": 2.89, "gap_type": null, "bowing_at_this_x_eV": null, "end_members_gaps_in_this_structure_eV": {"BaCu2O2": 2.58, "SrCu2O2": 3.19}, "mixing_energy_meV_per_atom": 2.2, "interaction_parameter_eV_per_shared_site": 0.048, "formation_energy_eV_per_atom": -1.511, "density_g_per_cm3": 5.77, "volume_Å3_per_atom": 15.28, "volume_above_vegards_law_percent": 0.0, "mean_nearest_neighbour_distances_Å": {"Ba–O": 2.79, "Sr–O": 2.64}}, "structure": {"origin_choice": 2, "cell": {"a": 5.568, "c": 9.861}, "sites": [[{"Ba": 0.375, "Sr": 0.625}, "4a", 0, 0.75, 0.125], ["Cu", "8d", 0, 0, 0.5], ["O", "8e", 0, 0.25, 0.1299]], "relaxed_in": "r²SCAN", "starting_structure": "one between the relaxed BaCu2O2 and SrCu2O2, both begun in the structure of BaCu2O2, which is a measured one from the Crystallography Open Database"}, "ground_state": {"method": "r²SCAN", "program": "dft", "energy_above_hull_meV_per_atom": 20}, "notes_on_the_results": {"notes": ["The valence top has only 12% of its weight at Γ, unlike an end member's, so the gap counts as neither direct nor indirect. It may be narrower in a larger cell.", "The bowing has no value, since a band edge is unlike the end members'. Taken as they stand, the gaps would give 0.12 eV.", "Among measured and predicted phases the hull is of SrCuO2 (Cmcm), BaCu2O2 (I4_1/amd) and Cu, and lies 18 meV per atom below the end members in this structure, from which the mixing energy is taken.", "The structure is the supercell's average, in BaCu2O2's symmetry, and the atoms lie up to 0.21 Å from its sites. A learned potential took the relaxation's first steps, and DFT finished it.", "The formation energy is relative to fcc Sr (ferromagnetic in r²SCAN, unlike the real metal; the moments lower that metal by about 8 meV per Sr atom), bcc Ba, fcc Cu and O₂ molecules."]}, "run_times": {"this_property": ["r²SCAN single point, 2 runs (10 atoms): 9 s (75 k-points, spin-polarised) and 14 s (245 k-points) on 4 vCPUs (Intel Xeon).", "r²SCAN relaxation (10 atoms, 75 k-points, 4 steps): 8 s on 4 vCPUs (Intel Xeon Platinum 8375C).", "r²SCAN single point with band energies, 2 runs (10 atoms, 75 k-points): 5 s (bands at 3 k-points) and 8 s (bands at 59 k-points) on 4 vCPUs.", "The learned potential PET-MAD, first guess at the structure, which DFT may not use (10 atoms): 11 s on 4 vCPUs (AMD EPYC).", "r²SCAN single point, 4 runs (10 atoms): from 7 s (75 k-points, spin-polarised) to 15 s (96 k-points) on 4 vCPUs (AMD EPYC), summing to 42 s.", "r²SCAN relaxation (10 atoms, 75 k-points, 4 steps): 6 s on 4 vCPUs (AMD EPYC).", "r²SCAN relaxation (120 atoms, 2×2×2 k-mesh, 4 steps): 3.2 min on 16 vCPUs (AMD EPYC).", "r²SCAN single point with band energies, 4 runs (10 atoms): from 5 s (75 k-points, bands at 3 k-points) to 9 s (75 k-points, bands at 61 k-points) on 4 vCPUs (AMD EPYC), summing to 25 s.", "r²SCAN single point with band energies (120 atoms, 1 k-point, bands at 1 k-point): 41 s on 16 vCPUs (AMD EPYC).", "The learned potential PET-MAD, relaxations of the shaken end members, with the choice of their supercell (120 atoms): 61 s on 4 vCPUs (AMD EPYC).", "HSE06 single point with band energies, 4 runs (10 atoms, bands at 1 k-point): from 12 s (12 k-points) to 15 s (75 k-points) on 16 vCPUs (AMD EPYC), summing to 54 s.", "icet and the learned potential PET-MAD, search for a special quasirandom structure, and its relaxation to start DFT from (120 atoms): 1.8 min on 4 vCPUs (AMD EPYC).", "r²SCAN+SOC single point with band energies, 2 runs (10 atoms, 12 k-points, bands at 1 k-point): 12 s each on 4 vCPUs (AMD EPYC).", "HSE06 single point with unfolded bands (120 atoms, 1 k-point, bands at 1 k-point): 23 min on 32 vCPUs (AMD EPYC).", "Together these used 14 vCPU-hours.", "Its runs, timed or not, include those on its pure end members."]}}